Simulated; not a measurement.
{"formula": "Y2Pd2In", "space_group": "P4/mbm", "property": "surface energy and work function", "of": {"face": "(1 1 0)", "terminations": ["Y, with 2 In at 0.82 Å beneath it as cut", "Pd, with Y2Pd2 at 1.39 Å beneath it as cut"]}, "method": {"name": "r²SCAN on a slab", "program": "dft", "known_error": "In our r²SCAN tests, work functions were 0.2 eV too low on average and up to 0.7 (37 faces of 16 crystals), and five elements' mean surface energies within 21% of measurement; compounds' are untested."}, "notes": ["The surface stress is rough: in our test on one face of a metal, it went from 0.8 to 1.9 N/m with the mesh and the thickness.", "The cut breaks 14.9 Y–Pd (2.84 to 3.00 Å), 9.9 Pd–In (3.04 Å) and 9.9 Y–In (3.40 Å) bonds per nm², for the two new faces together.", "The slab's two sides differ, so its energy and stress are their means, and any pair of numbers is in the order of the terminations.", "The slab is bare and stoichiometric. A learned potential (PET-OMat) chose its cut and starting positions, from which r²SCAN relaxed it, with its middle held. A reconstruction may have been missed, and no other thickness was tried."], "caution": "The crystal's structure or ground state is in some doubt; see the notes after the results.", "values": {"mean_surface_energy_J_per_m2": 1.31, "work_function_eV": [3.45, 3.98], "mean_tensile_surface_stress_averaged_over_directions_N_per_m": 1.1, "outer_atoms_move_out_from_slab_middle_A": [{"Y": -0.18}, {"Pd": -0.07}]}, "structure": {"cell": {"a": 7.709, "c": 3.701}, "sites": [["Y", "4g", 0.1746, 0.6746, 0], ["Pd", "4h", 0.3726, 0.8726, 0.5], ["In", "2b", 0, 0, 0.5]], "relaxed_in": "r²SCAN", "starting_structure": "a calculated one from the Materials Project", "slab": {"atoms": 30, "thickness_A": 16.4, "surface_cell": {"a": 3.7, "b": 10.9, "gamma": 90.0}}}, "ground_state": {"method": "r²SCAN", "program": "dft", "energy_above_hull_meV_per_atom": 0, "magnetic_order": "none"}, "notes_on_the_results": {"notes": ["Another cut of this face gives 1.34 J/m², as the mean of its two sides.", "Another cut of this face gives 1.37 J/m².", "The remaining notes are on the crystal's structure and ground state.", "Learned potentials relaxed some other structures of this formula and put them higher, and DFT didn't calculate them, so one may still be lower."]}, "run_times": {"this_property": ["The learned potential PET-OMat, first guess at the structure, which DFT may not use (10 atoms): 8 s on 4 vCPUs (AMD EPYC).", "The learned potential PET-OMat, screening and relaxations of candidate slabs, 3 runs (at most 112 atoms): from 36 s (1 face) to 4.3 min (10 faces) on 16 vCPUs (AMD EPYC), summing to 5.8 min.", "r²SCAN relaxation in a fixed cell, 6 runs (cell with vacuum): from 45 s (20 atoms, 50 k-points, 4 steps) to 3.6 min (60 atoms, 20 k-points, 5 steps) on 16 vCPUs, summing to 9.2 min.", "r²SCAN single point, 11 runs: from 16 s (10 atoms, 1,080 k-points) to 3.9 min (60 atoms, 45 k-points, cell with vacuum) on 16 vCPUs (AMD EPYC), summing to 11 min.", "Together these used 7.1 vCPU-hours.", "These runs were for 6 cuts of its faces together."]}}